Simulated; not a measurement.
{"formula": "Ca2NCl", "space_group": "R-3m", "property": "elastic stiffness", "method": {"name": "r²SCAN, from the stresses under strains of about 1% with the atoms relaxed, at 0 K", "program": "our DFT code", "known_error": "In our tests of r²SCAN on semiconductors and insulators without moments, the bulk modulus was typically 6% from the measured one (167 crystals), and the shear modulus 4%, mostly too high (57)."}, "notes": ["The constants are the independent ones, in Voigt's notation, with x along a and y in the plane of a and b.", "The first three moduli are a polycrystal's, as Hill's means of Reuss's and Voigt's bounds, and they give the sound speeds and the Debye temperature. The hydrostatic bulk modulus is a single crystal's, in the limit of zero pressure. The minimum conductivity is Cahill's estimate of what vibrations alone would carry in the same solid fully disordered, at high temperature, and isn't the crystal's.", "An elastically stable crystal can still have unstable vibrations.", "The remaining notes are on the crystal's structure and ground state.", "The gap in r²SCAN is typically 20 to 30% too narrow, by our tests."], "values": {"bulk_modulus_GPa": 65.0, "shear_modulus_GPa": 43.5, "young_modulus_GPa": 107, "poisson_ratio": 0.23, "elastically_stable": true, "elastic_constants_GPa": {"C11": 138, "C12": 38.1, "C13": 30.1, "C33": 116, "C44": 36.8, "C14": 4.6}, "density_g_per_cm3": 2.84, "hydrostatic_bulk_modulus_GPa": 64.7, "bulk_modulus_bounds_GPa": [64.7, 65.3], "shear_modulus_bounds_GPa": [42.8, 44.2], "universal_anisotropy_index": 0.17, "bulk_over_shear_modulus": 1.49, "young_moduli_along_x_y_z_GPa": [122, 122, 106], "linear_compressibilities_along_x_y_z_per_TPa": [4.62, 4.62, 6.22], "longitudinal_sound_speed_km_per_s": 6.58, "transverse_sound_speed_km_per_s": 3.91, "mean_sound_speed_km_per_s": 4.33, "debye_temperature_K": 484, "minimum_lattice_thermal_conductivity_W_per_m_K": 1.1}, "structure": {"cell": {"a": 3.647, "c": 19.728}, "sites": [["Ca", "6c", 0, 0, 0.2713], ["N", "3a", 0, 0, 0], ["Cl", "3b", 0, 0, 0.5]], "relaxed_in": "r²SCAN", "starting_structure": "a calculated one from the Materials Project"}, "ground_state": {"method": "r²SCAN", "program": "our DFT code", "energy_above_hull_meV_per_atom": 0, "magnetic_order": "none"}, "notes_on_the_results": {"notes": ["The remaining notes are on the crystal's structure and ground state.", "An estimate puts this formula's other structure higher. It rests on a stored DFT result in ABINIT's r²SCAN, shifted by a fit to the scale of our DFT code's r²SCAN. Only the shift depends on a structure that a learned potential relaxed."]}, "run_times": {"this_property": ["Our DFT code, r²SCAN relaxation in a fixed cell for the elastic constants, 4 runs (4 atoms, 256 k-points): from 9 s (2 steps) to 10 s (3 steps) on 4 vCPUs (AMD EPYC), summing to 38 s."]}}